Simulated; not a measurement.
{"formula": "Rb2BaIrO5", "space_group": "Immm", "property": "band gap", "method": {"name": "HSE06, without phonons or spin–orbit coupling", "program": "dft", "known_error": "In our one test on a magnet of a 4d or 5d metal HSE06's gap was about 2 eV wider than the measured one, and in 44 magnetic insulators of 3d metals it missed by 0.7 eV on average."}, "notes": ["Whether the gap is direct is judged in the zone of the magnetic cell, which is twice as large as the crystal's primitive cell and folds its bands.", "Spin–orbit coupling, which is left out, may change this gap.", "The remaining notes are on the crystal's structure and ground state.", "The magnetic orders were compared without spin–orbit coupling, which is strong on Ir, and can change which is lowest.", "r²SCAN can choose the wrong magnetic order, or give one to a crystal that really has none."], "values": {"band_gap_eV": 1.91, "gap_type": "indirect", "least_direct_gap_eV": 2.02, "band_gap_with_spin_orbit_eV": null}, "structure": {"cell": {"a": 3.864, "b": 5.981, "c": 13.245}, "sites": [["Rb", "4i", 0, 0, 0.2806], ["Ba", "2b", 0, 0.5, 0.5], ["Ir", "2d", 0.5, 0, 0.5], ["O", "2c", 0.5, 0.5, 0], ["O", "8l", 0, 0.2676, 0.1016]], "relaxed_in": "r²SCAN", "starting_structure": "a calculated one from the Alexandria database"}, "ground_state": {"method": "r²SCAN", "program": "dft", "energy_above_hull_meV_per_atom": 4, "band_gap_eV": 0.65, "band_gap_with_spin_orbit_eV": 0.56, "magnetic_order": "antiferromagnetic"}, "notes_on_the_results": {"notes": ["HSE06 with spin–orbit coupling isn't set up here for magnets. The change that the coupling makes in r²SCAN would leave a gap of 1.82 eV, but what it does to this partly filled shell there needn't hold in HSE06."]}, "run_times": {"this_property": ["HSE06 single point with band energies (18 atoms, 3×3×3 k-mesh, bands at 7 k-points, spin-polarised): 66 s on 16 vCPUs (Intel Xeon)."]}}